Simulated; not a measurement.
{"material": "amorphous MgO on Si", "family": "amorphous insulators on silicon, germanium and other cubic channels", "design": {"channel": "Si", "host": "Mg", "guest": null, "share": 0.3, "nitrogen": 0}, "what": "one periodic stack of amorphous MgO and Si(001), with two interfaces", "formula": "Mg73O89Si88", "method": "A stack is periodic, with two abrupt interfaces on Si(001), and has no native oxide, interlayer, hydrogen or fixed charge. The insulator has just enough extra anions to take the electrons of the faces' cut bonds. The insulator was melted and quenched between the faces by the learned potential PET-MAD, with every mass set to 25 u, under restraints that keep the channel whole, its back bonds free of anions, the anions apart and the film unpolarised. Then r²SCAN relaxed it for up to about eight steps at one k-point, with the channel's inner planes held, and lined up the two sides by the potentials at their atoms. The insulator's edges are medians over 6 cells of the glass alone, which PET-MAD quenched and r²SCAN relaxed. They are from PBE0 with 1/ε∞ of exact exchange, in one snapshot of PET-MAD's zero-point and 300 K vibrations. The channel's edges are HSE06's at r²SCAN's lattice, with the valence edge raised as spin–orbit coupling raises r²SCAN's. The code is our DFT code, but for the channel's lattice and spin–orbit shift and the glass's ε∞, which are VASP's.", "check_against_measurements": {"summary": "This method failed its check, against internal photoemission from one group on 12 channels and photoemission from seven groups on silicon. Between channels, a change in the insulator's conduction edge over the channel's valence edge was 0.68 eV off (root mean square), where 0.5 was allowed and predicting no change gives 0.70. A change of insulator was 0.69 eV off for electrons, against 0.64, and 0.87 for holes, against 0.92. Without silica, both were about twice as far off as predicting no change. Against internal photoemission, the conduction edges of insulators other than silica lay 0.5 eV too low on silicon, on average, and 0.5 eV too high on germanium. Barriers for holes were 0.7 eV too high on average, and Al₂O₃'s and HfO₂'s on silicon 0.9 to 2.3 eV too high. Nine of the alloy channels weren't compared, SiGe among them. The channel's gap, which the barrier for electrons subtracts, is unchecked, as are the density, the permittivity and the bonds.", "properties": {}}, "caveats": ["The potential feels no long-range field, and it sets where the ions near the interface end up, and so the interface's dipole. Melting eight pairs again in r²SCAN moved their mean barriers by up to 0.7 eV, and the standard errors leave that out.", "A stack has a gap if r²SCAN gives it over 0.3 eV at its one k-point. The others are averaged in, and the mean is unsound if they are the majority.", "By our own rule, a cell is partly crystallised if its cations' strongest Bragg peak is over half a perfect crystal's. Glassy ones have 0.15 to 0.4 of it, and some lie between.", "The hybrid's gaps of these glasses can miss those of real films by about 2 eV either way. Silica's is 9.9 eV against a measured 8.9 (Afanas'ev and Stesmans, 2000)."], "against_photoemission": "In this design's mean, the insulator's conduction edge over the channel's valence edge is 0.89 eV below one group's measured value, and the barrier for holes is 0.45 eV above what follows from that group's gap of the insulator.", "this_stack": {"electron_barrier_ev": 1.493, "hole_barrier_ev": 3.05, "r2scan_gap_at_one_k_point_ev": 0.605}, "mean_of_all_stacks": {"electron_barrier_ev": 1.363, "hole_barrier_ev": 3.18, "percent_with_a_gap": 100.0}, "partly_crystallised": false, "strongest_bragg_peak_of_the_cations": 0.27, "mean_atom_of_the_channel_faces": {"bonds_to_insulator_anions": 2.062, "bonds_to_insulator_cations": 0.312, "bonds_along_the_face": 0.0, "share_with_under_four_bonds": 0.0}, "largest_force_left_ev_angstrom": 0.024, "quench_ps": 15.0, "structure_from_learned_potential": {"lattice_angstrom": [[10.88, 0.0, 0.0], [0.0, 10.88, 0.0], [0.0, 0.0, 31.455]], "sites_fractional": [["Si", 0.9694, 0.9812, 0.4314], ["Si", 0.2647, 0.267, 0.4318], ["Si", 0.01, 0.5212, 0.4367], ["Si", 0.229, 0.728, 0.4373], ["Si", 0.5219, 0.0282, 0.434], ["Si", 0.7222, 0.2418, 0.4512], ["Si", 0.4722, 0.486, 0.4327], ["Si", 0.7679, 0.7733, 0.4311], ["Si", 0.1151, 0.3744, 0.3923], ["Si", 0.3743, 0.1247, 0.39], ["Si", 0.1222, 0.873, 0.3929], ["Si", 0.3696, 0.63, 0.3907], ["Si", 0.6276, 0.3727, 0.3932], ["Si", 0.8611, 0.133, 0.3921], ["Si", 0.6259, 0.8836, 0.3898], ["Si", 0.8752, 0.627, 0.3899], ["Si", 0.9948, 0.2474, 0.3477], ["Si", 0.248, 0.9972, 0.3479], ["Si", 0.002, 0.7504, 0.3463], ["Si", 0.2461, 0.4988, 0.3473], ["Si", 0.5014, 0.2523, 0.347], ["Si", 0.7522, 0.0035, 0.3455], ["Si", 0.4997, 0.7528, 0.3476], ["Si", 0.7483, 0.4985, 0.3477], ["Si", 0.125, 0.125, 0.3026], ["Si", 0.375, 0.375, 0.3026], ["Si", 0.125, 0.625, 0.3026], ["Si", 0.375, 0.875, 0.3026], ["Si", 0.625, 0.125, 0.3026], ["Si", 0.875, 0.375, 0.3026], ["Si", 0.625, 0.625, 0.3026], ["Si", 0.875, 0.875, 0.3026], ["Si", 0.0, 0.0, 0.2594], ["Si", 0.25, 0.25, 0.2594], ["Si", 0.0, 0.5, 0.2594], ["Si", 0.25, 0.75, 0.2594], ["Si", 0.5, 0.0, 0.2594], ["Si", 0.75, 0.25, 0.2594], ["Si", 0.5, 0.5, 0.2594], ["Si", 0.75, 0.75, 0.2594], ["Si", 0.125, 0.375, 0.2162], ["Si", 0.375, 0.125, 0.2162], ["Si", 0.125, 0.875, 0.2162], ["Si", 0.375, 0.625, 0.2162], ["Si", 0.625, 0.375, 0.2162], ["Si", 0.875, 0.125, 0.2162], ["Si", 0.625, 0.875, 0.2162], ["Si", 0.875, 0.625, 0.2162], ["Si", 0.0, 0.25, 0.1729], ["Si", 0.25, 0.0, 0.1729], ["Si", 0.0, 0.75, 0.1729], ["Si", 0.25, 0.5, 0.1729], ["Si", 0.5, 0.25, 0.1729], ["Si", 0.75, 0.0, 0.1729], ["Si", 0.5, 0.75, 0.1729], ["Si", 0.75, 0.5, 0.1729], ["Si", 0.125, 0.125, 0.1297], ["Si", 0.375, 0.375, 0.1297], ["Si", 0.125, 0.625, 0.1297], ["Si", 0.375, 0.875, 0.1297], ["Si", 0.625, 0.125, 0.1297], ["Si", 0.875, 0.375, 0.1297], ["Si", 0.625, 0.625, 0.1297], ["Si", 0.875, 0.875, 0.1297], ["Si", 0.0084, 0.9947, 0.0883], ["Si", 0.2481, 0.2542, 0.0866], ["Si", 0.001, 0.4997, 0.0852], ["Si", 0.252, 0.7519, 0.0856], ["Si", 0.501, 0.0008, 0.0861], ["Si", 0.753, 0.2492, 0.0862], ["Si", 0.5005, 0.5014, 0.0879], ["Si", 0.754, 0.7475, 0.0864], ["Si", 0.1292, 0.3817, 0.0409], ["Si", 0.3789, 0.1335, 0.0445], ["Si", 0.1359, 0.8817, 0.0412], ["Si", 0.3828, 0.6308, 0.044], ["Si", 0.6294, 0.3816, 0.0451], ["Si", 0.8919, 0.1255, 0.0473], ["Si", 0.6325, 0.8783, 0.0443], ["Si", 0.8829, 0.627, 0.041], ["Si", 0.026, 0.2304, 0.0008], ["Si", 0.2447, 0.0303, 0.999], ["Si", 0.993, 0.7744, 0.9998], ["Si", 0.274, 0.4963, 0.0001], ["Si", 0.4825, 0.282, 0.0034], ["Si", 0.7837, 0.9865, 0.0063], ["Si", 0.5299, 0.734, 0.002], ["Si", 0.7362, 0.5182, 0.0003], ["Mg", 0.156, 0.3385, 0.56], ["O", 0.7713, 0.7429, 0.9014], ["Mg", 0.8602, 0.1468, 0.9202], ["Mg", 0.3366, 0.0239, 0.6915], ["O", 0.1396, 0.1363, 0.982], ["Mg", 0.2222, 0.4954, 0.7797], ["Mg", 0.3673, 0.8815, 0.515], ["O", 0.0098, 0.1624, 0.6405], ["Mg", 0.5563, 0.8635, 0.6741], ["Mg", 0.5477, 0.0886, 0.5227], ["O", 0.4914, 0.7756, 0.9548], ["Mg", 0.5684, 0.8802, 0.7642], ["Mg", 0.6031, 0.6568, 0.9199], ["O", 0.6031, 0.1446, 0.4568], ["Mg", 0.224, 0.1411, 0.9189], ["O", 0.5531, 0.6982, 0.861], ["O", 0.8004, 0.0921, 0.7195], ["O", 0.5987, 0.4827, 0.7858], ["O", 0.1036, 0.6465, 0.6547], ["O", 0.7834, 0.7657, 0.5665], ["Mg", 0.2841, 0.7766, 0.7527], ["O", 0.8435, 0.3393, 0.7813], ["O", 0.3701, 0.3757, 0.4415], ["O", 0.7065, 0.8734, 0.8025], ["Mg", 0.6511, 0.3723, 0.547], ["O", 0.9614, 0.499, 0.4858], ["Mg", 0.8156, 0.9197, 0.6955], ["O", 0.4481, 0.9938, 0.5663], ["Mg", 0.5904, 0.1165, 0.8481], ["Mg", 0.875, 0.6545, 0.5276], ["O", 0.5221, 0.4842, 0.9042], ["O", 0.9425, 0.006, 0.5701], ["O", 0.408, 0.8828, 0.7989], ["O", 0.5017, 0.0091, 0.7255], ["Mg", 0.4536, 0.5815, 0.6457], ["O", 0.8046, 0.58, 0.7308], ["O", 0.2817, 0.7821, 0.8826], ["O", 0.3017, 0.1968, 0.6841], ["O", 0.4536, 0.1949, 0.8172], ["O", 0.1046, 0.5883, 0.7423], ["Mg", 0.7855, 0.7466, 0.7648], ["Mg", 0.0198, 0.0918, 0.8533], ["Mg", 0.8381, 0.996, 0.7849], ["Mg", 0.2788, 0.038, 0.5848], ["O", 0.0244, 0.2482, 0.5354], ["O", 0.0344, 0.7489, 0.951], ["Mg", 0.7844, 0.9262, 0.5963], ["Mg", 0.661, 0.8415, 0.8607], ["Mg", 0.0225, 0.9888, 0.6309], ["Mg", 0.4191, 0.5939, 0.5497], ["O", 0.3755, 0.384, 0.9881], ["Mg", 0.9198, 0.2184, 0.6898], ["Mg", 0.6734, 0.5428, 0.4855], ["Mg", 0.6975, 0.6458, 0.6809], ["O", 0.1239, 0.6183, 0.4494], ["Mg", 0.4595, 0.561, 0.7427], ["O", 0.7705, 0.4566, 0.9549], ["O", 0.1669, 0.9101, 0.6116], ["O", 0.5337, 0.2277, 0.6419], ["O", 0.3602, 0.6754, 0.7026], ["Mg", 0.59, 0.527, 0.8463], ["O", 0.1981, 0.0693, 0.8641], ["Mg", 0.2295, 0.2537, 0.7359], ["O", 0.5969, 0.2688, 0.7307], ["Mg", 0.1555, 0.6609, 0.9144], ["O", 0.3095, 0.0039, 0.9532], ["O", 0.8253, 0.1859, 0.4839], ["Mg", 0.7397, 0.2079, 0.7609], ["Mg", 0.6034, 0.0959, 0.9319], ["Mg", 0.3971, 0.7278, 0.8353], ["O", 0.5019, 0.265, 0.5406], ["Mg", 0.8978, 0.4242, 0.6216], ["Mg", 0.0115, 0.271, 0.7776], ["O", 0.8797, 0.8763, 0.9895], ["O", 0.9006, 0.8669, 0.645], ["O", 0.7257, 0.7124, 0.4769], ["O", 0.494, 0.5171, 0.4846], ["Mg", 0.1994, 0.548, 0.6094], ["Mg", 0.2702, 0.2093, 0.83], ["O", 0.7078, 0.3667, 0.4825], ["O", 0.0746, 0.4101, 0.6104], ["O", 0.7928, 0.3102, 0.5843], ["Mg", 0.8007, 0.2818, 0.8426], ["Mg", 0.0242, 0.7254, 0.7767], ["O", 0.3362, 0.6713, 0.6044], ["O", 0.5468, 0.9798, 0.889], ["Mg", 0.1553, 0.6148, 0.5139], ["O", 0.2631, 0.2221, 0.5911], ["O", 0.2551, 0.3047, 0.8939], ["Mg", 0.1048, 0.3797, 0.8673], ["O", 0.9489, 0.2705, 0.9597], ["Mg", 0.703, 0.4229, 0.7196], ["Mg", 0.4309, 0.3309, 0.6871], ["Mg", 0.8006, 0.5069, 0.7917], ["Mg", 0.3644, 0.4199, 0.9217], ["O", 0.6326, 0.6257, 0.9873], ["O", 0.0143, 0.0192, 0.4784], ["O", 0.6978, 0.9953, 0.5402], ["O", 0.2179, 0.9807, 0.5297], ["O", 0.8856, 0.6563, 0.8099], ["O", 0.5836, 0.7176, 0.6351], ["Mg", 0.2233, 0.558, 0.6936], ["O", 0.2428, 0.1128, 0.7736], ["Mg", 0.6247, 0.122, 0.6924], ["O", 0.5351, 0.2431, 0.9573], ["Mg", 0.1299, 0.1205, 0.5069], ["Mg", 0.6529, 0.8251, 0.5242], ["O", 0.7632, 0.4621, 0.8624], ["Mg", 0.4973, 0.3297, 0.7777], ["O", 0.6682, 0.7987, 0.718], ["Mg", 0.6651, 0.3485, 0.6322], ["O", 0.1507, 0.8342, 0.7944], ["Mg", 0.3804, 0.3531, 0.505], ["Mg", 0.9592, 0.7159, 0.6161], ["O", 0.9202, 0.8599, 0.7475], ["O", 0.7321, 0.1291, 0.8135], ["Mg", 0.6896, 0.6263, 0.5916], ["Mg", 0.9139, 0.4072, 0.9191], ["O", 0.8032, 0.3483, 0.6731], ["Mg", 0.1675, 0.2693, 0.6459], ["O", 0.9908, 0.0915, 0.7928], ["O", 0.4822, 0.9628, 0.4779], ["Mg", 0.407, 0.056, 0.7772], ["O", 0.9325, 0.0021, 0.8959], ["O", 0.75, 0.5298, 0.5414], ["Mg", 0.4032, 0.8831, 0.9162], ["O", 0.2441, 0.2375, 0.4823], ["O", 0.6691, 0.9914, 0.6473], ["O", 0.0269, 0.5321, 0.8926], ["Mg", 0.8943, 0.8547, 0.9236], ["O", 0.0398, 0.7, 0.5532], ["Mg", 0.2411, 0.8007, 0.6553], ["O", 0.5483, 0.4689, 0.5947], ["O", 0.8379, 0.5908, 0.6392], ["Mg", 0.9334, 0.1867, 0.5845], ["Mg", 0.2367, 0.9108, 0.8392], ["Mg", 0.1086, 0.9806, 0.758], ["O", 0.7464, 0.0544, 0.9629], ["O", 0.5665, 0.5038, 0.6902], ["O", 0.0636, 0.2904, 0.7186], ["Mg", 0.8697, 0.6167, 0.8692], ["O", 0.2695, 0.7467, 0.4869], ["O", 0.3461, 0.6218, 0.7905], ["O", 0.3148, 0.445, 0.6509], ["O", 0.4975, 0.7519, 0.5405], ["Mg", 0.645, 0.3654, 0.9194], ["Mg", 0.4214, 0.3136, 0.597], ["Mg", 0.4538, 0.8127, 0.5971], ["O", 0.1561, 0.3497, 0.8091], ["Mg", 0.8864, 0.3431, 0.5109], ["Mg", 0.9646, 0.5858, 0.697], ["O", 0.2666, 0.4806, 0.5414], ["O", 0.2155, 0.9036, 0.7109], ["O", 0.6982, 0.2116, 0.8939], ["O", 0.4098, 0.9283, 0.6452], ["Mg", 0.5288, 0.0584, 0.6157], ["O", 0.9586, 0.2657, 0.875], ["Mg", 0.0871, 0.8828, 0.5541], ["O", 0.2489, 0.5452, 0.9521], ["O", 0.352, 0.3978, 0.7446], ["O", 0.8626, 0.8804, 0.4489], ["Mg", 0.8576, 0.0331, 0.5132]]}, "structure_after_r2scan": {"lattice_angstrom": [[10.88, 0.0, 0.0], [0.0, 10.88, 0.0], [0.0, 0.0, 31.455]], "sites_fractional": [["Si", 0.9676, 0.9819, 0.429], ["Si", 0.2619, 0.2671, 0.4287], ["Si", 0.0058, 0.5215, 0.4341], ["Si", 0.2245, 0.7271, 0.4346], ["Si", 0.5168, 0.0292, 0.4318], ["Si", 0.7196, 0.2416, 0.4472], ["Si", 0.4695, 0.4856, 0.4303], ["Si", 0.7646, 0.7724, 0.4285], ["Si", 0.1108, 0.3739, 0.3907], ["Si", 0.3716, 0.1249, 0.3877], ["Si", 0.1209, 0.8745, 0.3917], ["Si", 0.3671, 0.6307, 0.3892], ["Si", 0.6254, 0.3741, 0.3924], ["Si", 0.8587, 0.1337, 0.3912], ["Si", 0.6219, 0.8839, 0.3888], ["Si", 0.8721, 0.627, 0.3878], ["Si", 0.9926, 0.2448, 0.3466], ["Si", 0.2472, 0.9963, 0.3464], ["Si", 0.0015, 0.7504, 0.3455], ["Si", 0.2447, 0.4977, 0.3466], ["Si", 0.5011, 0.2525, 0.346], ["Si", 0.7517, 0.0027, 0.3451], ["Si", 0.4986, 0.7522, 0.3466], ["Si", 0.7466, 0.4967, 0.3466], ["Si", 0.125, 0.125, 0.3026], ["Si", 0.375, 0.375, 0.3026], ["Si", 0.125, 0.625, 0.3026], ["Si", 0.375, 0.875, 0.3026], ["Si", 0.625, 0.125, 0.3026], ["Si", 0.875, 0.375, 0.3026], ["Si", 0.625, 0.625, 0.3026], ["Si", 0.875, 0.875, 0.3026], ["Si", 0.0, 0.0, 0.2594], ["Si", 0.25, 0.25, 0.2594], ["Si", 0.0, 0.5, 0.2594], ["Si", 0.25, 0.75, 0.2594], ["Si", 0.5, 0.0, 0.2594], ["Si", 0.75, 0.25, 0.2594], ["Si", 0.5, 0.5, 0.2594], ["Si", 0.75, 0.75, 0.2594], ["Si", 0.125, 0.375, 0.2162], ["Si", 0.375, 0.125, 0.2162], ["Si", 0.125, 0.875, 0.2162], ["Si", 0.375, 0.625, 0.2162], ["Si", 0.625, 0.375, 0.2162], ["Si", 0.875, 0.125, 0.2162], ["Si", 0.625, 0.875, 0.2162], ["Si", 0.875, 0.625, 0.2162], ["Si", 0.0, 0.25, 0.1729], ["Si", 0.25, 0.0, 0.1729], ["Si", 0.0, 0.75, 0.1729], ["Si", 0.25, 0.5, 0.1729], ["Si", 0.5, 0.25, 0.1729], ["Si", 0.75, 0.0, 0.1729], ["Si", 0.5, 0.75, 0.1729], ["Si", 0.75, 0.5, 0.1729], ["Si", 0.125, 0.125, 0.1297], ["Si", 0.375, 0.375, 0.1297], ["Si", 0.125, 0.625, 0.1297], ["Si", 0.375, 0.875, 0.1297], ["Si", 0.625, 0.125, 0.1297], ["Si", 0.875, 0.375, 0.1297], ["Si", 0.625, 0.625, 0.1297], ["Si", 0.875, 0.875, 0.1297], ["Si", 0.0078, 0.9945, 0.0877], ["Si", 0.248, 0.2528, 0.0863], ["Si", 0.0009, 0.4984, 0.085], ["Si", 0.2524, 0.7506, 0.0853], ["Si", 0.5013, 0.999, 0.0859], ["Si", 0.7531, 0.2479, 0.0861], ["Si", 0.501, 0.4998, 0.0873], ["Si", 0.7536, 0.7465, 0.0858], ["Si", 0.1256, 0.377, 0.04], ["Si", 0.3764, 0.1287, 0.044], ["Si", 0.1336, 0.8779, 0.0403], ["Si", 0.3802, 0.6267, 0.043], ["Si", 0.6271, 0.3763, 0.044], ["Si", 0.8875, 0.1219, 0.0461], ["Si", 0.6288, 0.8743, 0.0429], ["Si", 0.8803, 0.6226, 0.04], ["Si", 0.0222, 0.2247, 0.9994], ["Si", 0.2418, 0.0268, 0.9981], ["Si", 0.9899, 0.7702, 0.9987], ["Si", 0.2716, 0.4901, 0.9992], ["Si", 0.4785, 0.276, 0.0026], ["Si", 0.7808, 0.981, 0.0049], ["Si", 0.5273, 0.7277, 0.0003], ["Si", 0.7331, 0.5127, 0.9991], ["Mg", 0.1502, 0.3381, 0.5579], ["O", 0.7664, 0.7334, 0.8999], ["Mg", 0.8551, 0.1376, 0.9184], ["Mg", 0.3301, 0.0155, 0.6913], ["O", 0.1365, 0.1318, 0.9803], ["Mg", 0.2171, 0.4841, 0.7787], ["Mg", 0.3616, 0.8808, 0.5137], ["O", 0.0061, 0.1611, 0.6379], ["Mg", 0.5515, 0.8581, 0.6727], ["Mg", 0.5409, 0.0859, 0.5213], ["O", 0.4874, 0.7673, 0.9529], ["Mg", 0.5639, 0.8689, 0.7626], ["Mg", 0.5986, 0.6462, 0.9185], ["O", 0.5995, 0.1438, 0.4527], ["Mg", 0.2193, 0.134, 0.9176], ["O", 0.5486, 0.6865, 0.8592], ["O", 0.797, 0.086, 0.7159], ["O", 0.5926, 0.4726, 0.7838], ["O", 0.0962, 0.6403, 0.6542], ["O", 0.7779, 0.7641, 0.5646], ["Mg", 0.28, 0.7677, 0.752], ["O", 0.8376, 0.3295, 0.779], ["O", 0.368, 0.3743, 0.4379], ["O", 0.7006, 0.8617, 0.8013], ["Mg", 0.6454, 0.37, 0.5446], ["O", 0.9516, 0.4959, 0.4819], ["Mg", 0.8138, 0.9113, 0.6952], ["O", 0.4412, 0.9894, 0.5646], ["Mg", 0.5868, 0.1073, 0.8471], ["Mg", 0.8712, 0.6516, 0.5269], ["O", 0.5176, 0.4722, 0.9025], ["O", 0.9355, 0.0047, 0.5679], ["O", 0.4037, 0.8706, 0.7969], ["O", 0.4982, 0.9992, 0.7238], ["Mg", 0.445, 0.5784, 0.646], ["O", 0.7984, 0.5705, 0.7291], ["O", 0.2763, 0.7728, 0.8816], ["O", 0.2967, 0.1883, 0.6814], ["O", 0.4498, 0.1843, 0.8157], ["O", 0.0996, 0.5782, 0.7414], ["Mg", 0.7806, 0.7362, 0.7635], ["Mg", 0.0149, 0.0846, 0.8517], ["Mg", 0.8353, 0.9827, 0.7862], ["Mg", 0.2713, 0.0353, 0.5833], ["O", 0.0198, 0.2466, 0.5328], ["O", 0.0301, 0.7431, 0.9497], ["Mg", 0.7776, 0.924, 0.5947], ["Mg", 0.6547, 0.831, 0.8597], ["Mg", 0.0155, 0.9871, 0.6294], ["Mg", 0.4201, 0.5857, 0.5518], ["O", 0.3729, 0.3783, 0.9864], ["Mg", 0.915, 0.2144, 0.6875], ["Mg", 0.6726, 0.5406, 0.4835], ["Mg", 0.6912, 0.637, 0.6795], ["O", 0.121, 0.6164, 0.4471], ["Mg", 0.4547, 0.5502, 0.7422], ["O", 0.7656, 0.4503, 0.9532], ["O", 0.1588, 0.9064, 0.6099], ["O", 0.5277, 0.2247, 0.6389], ["O", 0.3576, 0.6651, 0.7018], ["Mg", 0.5856, 0.5155, 0.8449], ["O", 0.1928, 0.061, 0.8626], ["Mg", 0.2248, 0.2443, 0.7337], ["O", 0.5931, 0.2586, 0.7289], ["Mg", 0.1499, 0.6524, 0.9141], ["O", 0.3059, 0.9988, 0.9519], ["O", 0.8232, 0.1827, 0.4796], ["Mg", 0.7362, 0.1954, 0.7593], ["Mg", 0.5972, 0.0859, 0.9312], ["Mg", 0.3918, 0.7171, 0.8343], ["O", 0.496, 0.2625, 0.5373], ["Mg", 0.8911, 0.4209, 0.6194], ["Mg", 0.0061, 0.262, 0.7758], ["O", 0.8773, 0.8718, 0.9878], ["O", 0.8947, 0.8648, 0.6431], ["O", 0.7235, 0.7116, 0.4744], ["O", 0.4931, 0.5153, 0.4814], ["Mg", 0.1921, 0.5444, 0.6094], ["Mg", 0.2657, 0.1995, 0.8282], ["O", 0.7051, 0.3644, 0.4803], ["O", 0.0675, 0.4091, 0.6075], ["O", 0.7866, 0.3076, 0.5814], ["Mg", 0.7952, 0.2732, 0.8411], ["Mg", 0.0201, 0.7163, 0.7758], ["O", 0.3285, 0.667, 0.6036], ["O", 0.5409, 0.9703, 0.8876], ["Mg", 0.159, 0.6176, 0.5128], ["O", 0.2572, 0.2202, 0.5881], ["O", 0.2508, 0.2963, 0.8923], ["Mg", 0.1, 0.3703, 0.8661], ["O", 0.9461, 0.2622, 0.9575], ["Mg", 0.6978, 0.4128, 0.7184], ["Mg", 0.4252, 0.3236, 0.685], ["Mg", 0.7957, 0.4968, 0.7909], ["Mg", 0.3587, 0.412, 0.9207], ["O", 0.6301, 0.6198, 0.9851], ["O", 0.0104, 0.0176, 0.4763], ["O", 0.6915, 0.9913, 0.5361], ["O", 0.2113, 0.9782, 0.5282], ["O", 0.8812, 0.6468, 0.8081], ["O", 0.5767, 0.7112, 0.6337], ["Mg", 0.2181, 0.5519, 0.6931], ["O", 0.2404, 0.103, 0.7709], ["Mg", 0.622, 0.114, 0.6902], ["O", 0.5294, 0.2336, 0.9564], ["Mg", 0.1265, 0.1192, 0.5052], ["Mg", 0.6478, 0.82, 0.523], ["O", 0.76, 0.4545, 0.8592], ["Mg", 0.4928, 0.318, 0.7759], ["O", 0.6642, 0.7904, 0.716], ["Mg", 0.6568, 0.3487, 0.631], ["O", 0.1456, 0.8257, 0.7933], ["Mg", 0.3755, 0.3526, 0.5025], ["Mg", 0.9548, 0.7124, 0.6165], ["O", 0.915, 0.8501, 0.7464], ["O", 0.7284, 0.118, 0.8122], ["Mg", 0.6866, 0.6252, 0.5905], ["Mg", 0.9088, 0.3996, 0.9176], ["O", 0.7987, 0.3446, 0.6705], ["Mg", 0.1644, 0.2669, 0.644], ["O", 0.9869, 0.0823, 0.791], ["O", 0.4703, 0.9662, 0.4752], ["Mg", 0.4036, 0.0446, 0.7764], ["O", 0.9238, 0.9925, 0.8926], ["O", 0.7439, 0.5289, 0.5397], ["Mg", 0.3964, 0.8749, 0.9156], ["O", 0.2407, 0.2341, 0.4787], ["O", 0.66, 0.9854, 0.6442], ["O", 0.0228, 0.5236, 0.8908], ["Mg", 0.8875, 0.847, 0.9224], ["O", 0.0364, 0.698, 0.5508], ["Mg", 0.2347, 0.7971, 0.6536], ["O", 0.5375, 0.4662, 0.591], ["O", 0.8298, 0.587, 0.6363], ["Mg", 0.9287, 0.1856, 0.5823], ["Mg", 0.229, 0.9001, 0.8389], ["Mg", 0.1041, 0.971, 0.7567], ["O", 0.7429, 0.0445, 0.9606], ["O", 0.5614, 0.4915, 0.6871], ["O", 0.0589, 0.2848, 0.7168], ["Mg", 0.8655, 0.6087, 0.8676], ["O", 0.2661, 0.7487, 0.4837], ["O", 0.3401, 0.6108, 0.7894], ["O", 0.3062, 0.4392, 0.6495], ["O", 0.4914, 0.7468, 0.539], ["Mg", 0.6377, 0.3537, 0.9203], ["Mg", 0.4164, 0.309, 0.5942], ["Mg", 0.4475, 0.8075, 0.5958], ["O", 0.1505, 0.3385, 0.8077], ["Mg", 0.8808, 0.3393, 0.5084], ["Mg", 0.9597, 0.5726, 0.6971], ["O", 0.2646, 0.4779, 0.538], ["O", 0.2095, 0.8935, 0.7096], ["O", 0.6924, 0.2033, 0.8925], ["O", 0.4019, 0.9209, 0.644], ["Mg", 0.5172, 0.0534, 0.6151], ["O", 0.9534, 0.2568, 0.8731], ["Mg", 0.0794, 0.8818, 0.5526], ["O", 0.2449, 0.5376, 0.951], ["O", 0.3475, 0.3874, 0.7429], ["O", 0.8617, 0.8787, 0.444], ["Mg", 0.8516, 0.033, 0.5111]]}, "definitions": "The barrier for holes is the channel's valence edge less the insulator's, and that for electrons is the insulator's conduction edge less the channel's. By our own rule, the glass's valence edge passes over one filled level for every 20 anions, which in oxides usually puts it 0.2 to 0.7 eV under the highest, and with nitrogen can put it further. Its conduction edge passes over up to as many empty levels that are spread over fewer than ten atoms.", "run_times": ["r²SCAN and HSE06 on the channel's crystal in our DFT code (8 atoms): 26 s on 16 vCPUs (Intel Xeon).", "melt, quench and vibrations of the glass with PET-MAD, 6 runs (132 atoms): 2,167 to 2,276 s each on 4 vCPUs (AMD EPYC).", "r²SCAN relaxation of the glass in our DFT code, 6 runs (132 atoms): 111 to 925 s each on 16 vCPUs (AMD EPYC, Intel Xeon).", "levels of the glass in our DFT code, once with HSE06 and twice with dielectric-dependent PBE0, 6 runs (132 atoms): 323 to 548 s each on 16 vCPUs (AMD EPYC).", "melt and quench of the insulator on the channel with PET-MAD, 10 runs (250 atoms): 1,084 to 1,593 s each on 16 vCPUs (AMD EPYC).", "r²SCAN relaxation of the stack in our DFT code, 10 runs (250 atoms): 84 to 141 s each on 16 vCPUs (AMD EPYC, Intel Xeon)."]}